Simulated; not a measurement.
{"formula": "Fr2PbF4", "space_group": "I4/mmm", "property": "spin–orbit splittings at the band edges", "method": {"name": "r²SCAN with spin–orbit coupling", "program": "dft", "known_error": "In our tests on 11 semiconductors with no atom heavier than tellurium, r²SCAN's split-off energies were typically 5% under the measured ones (in Carrier and Wei, arXiv:cond-mat/0403409), while its gaps are usually too narrow, and its spin splittings have had only one test against measurement (Sakano et al., arXiv:1205.3005)."}, "notes": ["The bands, and so the gap, were made self-consistent with spin–orbit coupling, with no atom moved.", "The crystal has an inversion, which with time reversal keeps every level twofold, so no band's spins are split.", "Coordinates of k are in the reciprocal axes of the conventional cell.", "The remaining notes are on the crystal's structure and ground state.", "Nearly all the compounds of Fr from which the hull is built are copies of like elements' compounds, so a missing competing phase is likelier than usual.", "Without spin–orbit coupling, the gap in r²SCAN of a halide of Tl or Pb is typically about 10% too narrow.", "With spin–orbit coupling a gap in r²SCAN is usually too narrow, so it needn't be nearer the real one than the gap without."], "structure": {"cell": {"a": 4.838, "c": 15.285}, "sites": [["Fr", "4e", 0, 0, 0.3526], ["Pb", "2a", 0, 0, 0], ["F", "4c", 0, 0.5, 0], ["F", "4e", 0, 0, 0.1592]], "relaxed_in": "r²SCAN", "starting_structure": "a guess, made by putting other elements into another crystal's structure, with its cell estimated from like compounds, by learned potentials and a fit to DFT's volumes"}, "values": {"r²SCAN_gap_without_the_coupling_eV": 3.82, "r²SCAN_gap_with_the_coupling_eV": 3.08, "valence_top_at": "zone-boundary point k = (0.5, 0.5, 0.5)", "conduction_bottom_at": "zone-boundary point k = (0.5, 0.5, 0)", "valence_spin_splitting_meV": 0, "valence_spin_splitting_coefficient_α_eV_Å": 0, "conduction_spin_splitting_meV": 0, "conduction_spin_splitting_coefficient_α_eV_Å": 0}, "ground_state": {"method": "r²SCAN", "program": "dft", "energy_above_hull_meV_per_atom": 3, "magnetic_order": "none"}, "notes_on_the_results": {"notes": ["Without the coupling, neither edge is a threefold level that lies clear of the other bands, so no split-off energy is given."]}, "run_times": {"this_property": ["r²SCAN+SOC single point with band energies (7 atoms, 75 k-points, with a search for the band edges over many further k-points): 37 s on 16 vCPUs (Intel Xeon)."]}}